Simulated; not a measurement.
{"molecule": "Fe(CO)4(PMe3)", "what": "How tetracarbonyl(trimethylphosphine)iron ionises, takes up an electron and breaks into ions, in the gas", "formula": "C7H9FeO4P", "ligands": {"CO": "carbonyl", "PMe3": "trimethylphosphine"}, "about": "Each species is calculated as one molecule in vacuum, in its lowest form found. Molecules are chosen to fill series, and some have never been made.", "series": ["The ions of M(CO)4(PMe3), in the gas", "The ions of Fe(CO)4L (L neutral), in the gas", "Ions by the loss of CO from M(CO)4(PMe3), in the gas", "Ions by the loss of CO from Fe(CO)4L (L neutral), in the gas", "Ions by the loss of PMe3 from M(CO)4(PMe3), in the gas", "Ions by the loss of L from Fe(CO)4L (L neutral), in the gas"], "method": {"program": "PySCF 2.15.1, with density fitting. Our own code converges most of its orbitals, by direct minimisation, moves the atoms, and does some of its sums in a faster order.", "structures": "Relaxed in ωB97X-D3(BJ) and def2-TZVP (def2-SVP on C and H past 12 atoms), with core potentials beyond Kr, and with diffuse s and p functions for an anion. Differences of its forces gave the harmonic vibrations. Hirshfeld's charges and spins rest on spherical, spin-restricted Hartree–Fock atoms in their ground configurations, with fractional fillings.", "search": "A neutral's shapes, conformers and spins were searched with the learned potential OrbMol-v2, and then with DFT. Each ion was relaxed in its likely spins, first in def2-SVP, from the neutral's structure, from forms that the potential proposed and, with up to 8 atoms, from stretched and bent ones. It's the lowest form that any start reached, even if its bonds changed. Other isomers weren't searched for, and may lie lower. For Fe(CO)4(PMe3)⁻, a low form with other bonds that the search had passed over was then tried in ωB97M-V. Whatever its spin, such a further form is given only if, with the shared terms, it's over 0.05 eV below the first in ωB97M-V, and below it in another functional too.", "energies": "Differences of single points on those structures, with all electrons and scalar relativity (X2C), in x2c-TZVPPall with diffuse s, p and d functions (on H, x2c-TZVPall with a diffuse s). Each electronic state is the lowest found in ωB97X-D3(BJ), and the other methods start from it. Open shells are unrestricted, and so is a singlet where that was found to lower it. The main method is ωB97M-V, whose VV10 term is added after convergence, and B2GP-PLYP is a double hybrid. Each species has the spin that is lowest in ωB97M-V, unless all three other functionals put another lower. PBE0, and r²SCAN more so, tend to spread a hole or an extra electron too widely, which makes such ions too stable. An anion counts only if it holds its electron, in ωB97M-V and at its own structure, since the energy of one that doesn't depends on the basis.", "shared_terms": "Every method's value includes the same spin–orbit shift, from two-component X2C with Boettger's screening, in a split-valence basis, with 30% exact and 70% non-collinear Slater exchange, whose spin part is scaled where a transition metal's spin would otherwise change. In tests that scaling itself lowered a state by up to 0.14 eV (2% of an ionisation energy), and which states had it isn't recorded. The shift can also miss much of a degenerate level's lowering, which matters most in small radicals of heavy metals. Adiabatic values and thresholds are for 0 K, with the same unscaled zero-point energies. Vertical ones have none. An affinity is positive where the anion lies below the neutral.", "neutrals_whose_search_was_refined_in_PBE0-D3(BJ)_in_dft": ["Fe(CO)4(PMe3)", "Fe(CO)3(PMe3)", "CO", "Fe(CO)4", "PMe3"]}, "checks_against_measurements": ["On 24 measured vertical ionisation energies of transition metals' compounds (d⁰ and d¹⁰ halides and oxides, metallocenes and two carbonyls), ωB97M-V is off by a mean of 0.22 eV (2.3%), which passes the limit of 5% that was set beforehand, as do its trends. It had no case like this one, so this counts as unchecked.", "On 23 measured adiabatic ionisation energies of transition metals' compounds (small oxides, carbonyls, Cp compounds and three monofluorides), ωB97M-V is off by a mean of 0.22 eV (2.9%), which passes the limit of 5% that was set beforehand, as do its trends. It had no case like this one, so this counts as unchecked.", "On 36 measured adiabatic electron affinities of transition metals' compounds (mostly oxides and carbonyls, with only two halides), ωB97M-V is off by a mean of 0.20 eV (9.8%), which passes the limit of 12% that was set beforehand, as do its trends. It had no case like this one, so this counts as unchecked.", "On 14 measured vertical detachment energies (two thirds of them of metal halides' closed-shell anions), ωB97M-V is off by a mean of 0.13 eV (2.7%), but that is too few to judge. It gave no value for 1 more. Its mean signed error is -2.0%, and its largest is 0.22 eV. Its differences between related molecules are 17% off, and 5 of the 5 that are clearly not zero have the right sign. The other methods' mean errors are PBE0-D3(BJ) 11.1% on 14, r²SCAN-D4 15.0% on 14, B2GP-PLYP-D3(BJ) 5.4% on 14, CCSD(T) 1.2% on 14.", "On 16 measured thresholds of dissociative ionisation (of halomethanes, three hydrides and three carbonyls), ωB97M-V is off by a mean of 0.25 eV (2.1%), which passes the limit of 3% that was set beforehand, as do its trends. It had no case like this one, so this counts as unchecked.", "Vertical affinities and the other thresholds have no check of their own."], "check_of_the_search": "120 of these molecules, of up to 25 atoms, were drawn at random and calculated again from other starts, with twice the search. Of 63 main-group ones, 59 kept their ionisation energies and adiabatic affinity within 0.05 eV (about 0.5% of an ionisation energy), and in 1 a value changed by over 0.2 eV or only one search found the ion. Of 57 with a transition metal, 54 kept their ionisation energies and adiabatic affinity within 0.05 eV (about 0.5% of an ionisation energy), and in none a value changed by over 0.2 eV or only one search found the ion.", "check_in_a_second_code": "Psi4 1.11 repeated ωB97M-V's single points for 56 small molecules drawn at random, from its own first guess and with no search for the electronic state. Of 99 adiabatic ionisation energies and affinities, 88 agree within 0.02 eV (about 0.2% of an ionisation energy, or 1% of an affinity), and 9 differ by over 0.1 eV. In 8 of those Psi4's total energies are the higher, as they would be if it stopped in a higher state. The median difference is 0.3 meV. ", "doubts": ["Some of these results are doubtful; see the notes after them."], "ionisation": {"vertical_ionisation_energy": {"eV": {"ωB97M-V": 7.34, "PBE0-D3(BJ)": 7.49, "r²SCAN-D4": 7.72, "B2GP-PLYP-D3(BJ)": 8.87}, "agreement": "They agree on its sign, and span 1.53 eV (21% of ωB97M-V's).", "of_which_eV": {"spin–orbit": 0.0}}, "adiabatic_ionisation_energy": {"eV": {"ωB97M-V": 6.49, "PBE0-D3(BJ)": 6.74, "r²SCAN-D4": 7.12, "B2GP-PLYP-D3(BJ)": 8.49}, "agreement": "They agree on its sign, and span 2.00 eV (31% of ωB97M-V's).", "of_which_eV": {"zero-point": -0.03, "spin–orbit": 0.0}}, "the_ion's_relaxation_from_the_neutral's_structure_in_ωB97M-V_eV": -0.83, "the_orbital_that_is_emptied_in_ωB97M-V": {"percent_on": {"Fe 3d": 58, "C 2p": 19, "O 2p": 15, "C 2s": 4, "beyond the free atoms' filled and partly filled shells": 4}, "rms_radius_Å": 1.6, "without_that_electron_it_is_a": "doublet"}}, "attachment": {"adiabatic_electron_affinity": {"the_ion_is": "loosely held pieces", "eV": {"ωB97M-V": 0.36, "PBE0-D3(BJ)": 0.4, "r²SCAN-D4": 0.53, "B2GP-PLYP-D3(BJ)": -1.83}, "agreement": "They disagree on its sign, and span 2.36 eV (656% of ωB97M-V's).", "of_which_eV": {"zero-point": 0.12, "spin–orbit": 0.0}}, "anion's_vertical_detachment_energy": {"the_ion_is": "loosely held pieces", "eV": {"ωB97M-V": 2.82, "PBE0-D3(BJ)": 3.01, "r²SCAN-D4": 3.23, "B2GP-PLYP-D3(BJ)": 2.62}, "agreement": "They agree on its sign, and span 0.61 eV (22% of ωB97M-V's).", "of_which_eV": {"spin–orbit": 0.0}}, "the_extra_electron's_orbital_in_the_relaxed_anion_in_ωB97M-V": {"percent_on": {"Fe 3d": 50, "C 2p": 26, "O 2p": 16, "beyond the free atoms' filled and partly filled shells": 4}, "rms_radius_Å": 1.7, "without_that_electron_it_is_a": "triplet"}, "notes": ["At the neutral's structure, Fe(CO)4(PMe3)⁻ isn't bound in these calculations, so no vertical affinity is given.", "Fe(CO)4(PMe3)⁻ has 1 stretched or broken Fe–P bond (5.05 Å). Without the long bond, its pieces are C4FeO4 (Hirshfeld charge -0.94) and C3H9P (Hirshfeld charge -0.06).", "A spectrum is unlikely to show the adiabatic value, since that form is so unlike the neutral, and a barrier may lie between them.", "In the search's def2-SVP, the lowest form with the neutral's bonds is a doublet 0.1 eV higher, which may not be a minimum.", "With its dipole of 5.0 D in ωB97M-V, the neutral may hold an electron very weakly at its own structure, farther out than these bases reach."]}, "breaking": {"a_threshold_is": "The least energy that an electron has to bring, for two parts at rest in their lowest forms. An ion can appear later than that, since no barrier or rate of breaking is calculated, and attachment happens only at the molecule's resonances, which aren't calculated either. A negative threshold means that the step gives out energy. To break a bond into neutrals or an ion pair, an electron usually has to excite the molecule first, which can take several eV more than the energy given. Only the breaks that are listed were calculated, and another, such as one within a ligand or the loss of H2 or HX, may need less.", "breaks": [{"parts": [{"species": "Fe(CO)3(PMe3)", "name": "tricarbonyl(trimethylphosphine)iron", "spins": {"Fe(CO)3(PMe3)": "triplet"}, "notes": ["Its ions weren't calculated here."]}, {"species": "CO", "name": "carbon monoxide", "spins": {"CO": "singlet", "CO⁺": "doublet"}, "in_ωB97M-V_eV": {"adiabatic ionisation energy": 14.21}, "notes": ["No form of CO⁻ was found that holds its electron and lies less than 1 eV above CO, in ωB97X-D3(BJ) and without zero-point energy."]}], "thresholds": [{"bond dissociation energy at 0 K": "Fe(CO)4(PMe3) → Fe(CO)3(PMe3) + CO", "eV": {"ωB97M-V": 1.53, "PBE0-D3(BJ)": 1.79, "r²SCAN-D4": 2.15, "B2GP-PLYP-D3(BJ)": 4.04}, "agreement": "They agree on its sign, and span 2.51 eV (164% of ωB97M-V's).", "of_which_eV": {"zero-point": -0.18, "spin–orbit": 0.0}}, {"dissociative ionisation": "e⁻ + Fe(CO)4(PMe3) → Fe(CO)3(PMe3) + CO⁺ + 2 e⁻", "eV": {"ωB97M-V": 15.75, "PBE0-D3(BJ)": 15.76, "r²SCAN-D4": 15.98, "B2GP-PLYP-D3(BJ)": 18.07}, "agreement": "They agree on its sign, and span 2.32 eV (15% of ωB97M-V's).", "of_which_eV": {"zero-point": -0.17, "spin–orbit": 0.0}, "dissociation_energy_of_Fe(CO)4(PMe3)⁺_into_these_in_ωB97M-V_eV": 9.26}]}, {"parts": [{"species": "Fe(CO)4", "name": "tetracarbonyliron", "spins": {"Fe(CO)4": "triplet", "Fe(CO)4⁺": "doublet", "Fe(CO)4⁻": "doublet"}, "in_ωB97M-V_eV": {"adiabatic ionisation energy": 6.96, "adiabatic electron affinity": 1.92}}, {"species": "PMe3", "name": "trimethylphosphine", "spins": {"PMe3": "singlet", "PMe3⁺": "doublet"}, "in_ωB97M-V_eV": {"adiabatic ionisation energy": 7.79}, "notes": ["No form of PMe3⁻ was found that holds its electron and lies less than 1 eV above PMe3, in ωB97X-D3(BJ) and without zero-point energy."]}], "thresholds": [{"bond dissociation energy at 0 K": "Fe(CO)4(PMe3) → Fe(CO)4 + PMe3", "eV": {"ωB97M-V": 1.86, "PBE0-D3(BJ)": 2.09, "r²SCAN-D4": 2.36, "B2GP-PLYP-D3(BJ)": 4.15}, "agreement": "They agree on its sign, and span 2.29 eV (123% of ωB97M-V's).", "of_which_eV": {"zero-point": -0.15, "spin–orbit": 0.0}}, {"dissociative ionisation": "e⁻ + Fe(CO)4(PMe3) → Fe(CO)4⁺ + PMe3 + 2 e⁻", "eV": {"ωB97M-V": 8.82, "PBE0-D3(BJ)": 9.38, "r²SCAN-D4": 10.1, "B2GP-PLYP-D3(BJ)": 11.7}, "agreement": "They agree on its sign, and span 2.88 eV (33% of ωB97M-V's).", "of_which_eV": {"zero-point": -0.12, "spin–orbit": 0.0}, "dissociation_energy_of_Fe(CO)4(PMe3)⁺_into_these_in_ωB97M-V_eV": 2.33}, {"dissociative ionisation": "e⁻ + Fe(CO)4(PMe3) → Fe(CO)4 + PMe3⁺ + 2 e⁻", "eV": {"ωB97M-V": 9.65, "PBE0-D3(BJ)": 9.66, "r²SCAN-D4": 9.87, "B2GP-PLYP-D3(BJ)": 11.83}, "agreement": "They agree on its sign, and span 2.18 eV (23% of ωB97M-V's).", "of_which_eV": {"zero-point": -0.17, "spin–orbit": 0.0}, "dissociation_energy_of_Fe(CO)4(PMe3)⁺_into_these_in_ωB97M-V_eV": 3.16}, {"dissociative attachment": "e⁻ + Fe(CO)4(PMe3) → Fe(CO)4⁻ + PMe3", "eV": {"ωB97M-V": -0.07, "PBE0-D3(BJ)": -0.1, "r²SCAN-D4": -0.23, "B2GP-PLYP-D3(BJ)": 2.07}, "agreement": "They disagree on its sign, and span 2.30 eV (3286% of ωB97M-V's).", "of_which_eV": {"zero-point": -0.14, "spin–orbit": 0.0}, "dissociation_energy_of_Fe(CO)4(PMe3)⁻_into_these_in_ωB97M-V_eV": 0.29}, {"ion pair": "e⁻ + Fe(CO)4(PMe3) → Fe(CO)4⁻ + PMe3⁺ + e⁻", "eV": {"ωB97M-V": 7.72, "PBE0-D3(BJ)": 7.48, "r²SCAN-D4": 7.29, "B2GP-PLYP-D3(BJ)": 9.75}, "agreement": "They agree on its sign, and span 2.46 eV (32% of ωB97M-V's).", "of_which_eV": {"zero-point": -0.15, "spin–orbit": 0.0}}]}], "notes": ["Some or all of the channels that give an ion of Fe(CO)3(PMe3) are missing here, and they may need much less than those given."]}, "structures": [{"species": "Fe(CO)4(PMe3)", "spin": "singlet", "in_ωB97X-D3(BJ)": {"parts": [{"part": "Fe", "count": 1, "Hirshfeld_charge_e": -0.13}, {"part": "CO", "count": 3, "distances_Å": {"Fe–C": 1.781}, "Hirshfeld_charge_e": -0.08}, {"part": "CO", "count": 1, "distances_Å": {"Fe–C": 1.797}, "Hirshfeld_charge_e": 0.0}, {"part": "PMe3", "count": 1, "distances_Å": {"Fe–P": 2.198}, "Hirshfeld_charge_e": 0.36}], "angles_degrees": {"C–Fe–C": [93, 120], "C–Fe–P": [87, 180]}, "zero_point_energy_eV": 4.117, "atoms_Å": "Fe 0.000 0.000 0.000; C -1.063 1.071 -0.946; O -1.748 1.789 -1.530; C 1.768 0.163 -0.141; O 2.909 0.299 -0.203; C -0.063 -1.296 -1.243; O -0.102 -2.120 -2.034; C -0.696 -1.056 1.254; O -1.144 -1.708 2.090; C 1.093 1.206 2.975; P 0.076 1.585 1.520; C 0.743 3.172 0.944; C -1.529 2.040 2.237; H 1.087 2.038 3.695; H 2.125 1.008 2.653; H 0.705 0.299 3.461; H 1.767 3.020 0.573; H 0.127 3.542 0.112; H 0.753 3.918 1.752; H -1.420 2.836 2.988; H -2.199 2.382 1.435; H -1.980 1.154 2.706"}}, {"species": "Fe(CO)4(PMe3)⁺", "spin": "doublet", "⟨S²⟩_in_ωB97M-V": 0.76, "spins_relaxed": ["doublet", "quartet"], "starts_relaxed": {"by the learned potential": 25, "by DFT": 3}, "in_ωB97X-D3(BJ)": {"parts": [{"part": "Fe", "count": 1, "Hirshfeld_charge_e": -0.01, "Hirshfeld_spin": 0.86}, {"part": "CO", "count": 3, "distances_Å": {"Fe–C": 1.857}, "Hirshfeld_charge_e": 0.13, "Hirshfeld_spin": 0.05}, {"part": "CO", "count": 1, "distances_Å": {"Fe–C": 1.883}, "Hirshfeld_charge_e": 0.1, "Hirshfeld_spin": 0.01}, {"part": "PMe3", "count": 1, "distances_Å": {"Fe–P": 2.269}, "Hirshfeld_charge_e": 0.52, "Hirshfeld_spin": 0.01}], "angles_degrees": {"C–Fe–C": [91, 97, 98, 163], "C–Fe–P": [87, 88, 93, 170]}, "zero_point_energy_eV": 4.088, "atoms_Å": "Fe 0.000 0.000 0.000; C -1.616 0.715 -0.571; O -2.606 1.145 -0.911; C 1.809 -0.262 0.327; O 2.909 -0.422 0.538; C 0.085 -1.085 -1.513; O 0.128 -1.757 -2.420; C -0.682 -1.305 1.174; O -1.091 -2.046 1.925; C 1.039 1.169 3.062; P 0.042 1.596 1.613; C 0.721 3.156 1.001; C -1.576 2.013 2.308; H 0.968 1.972 3.811; H 2.094 1.039 2.786; H 0.671 0.234 3.510; H 1.750 3.003 0.646; H 0.113 3.526 0.162; H 0.726 3.912 1.801; H -1.453 2.743 3.122; H -2.228 2.451 1.540; H -2.058 1.111 2.711"}}, {"species": "Fe(CO)4(PMe3)⁻", "spin": "doublet", "⟨S²⟩_in_ωB97M-V": 0.78, "starts_relaxed": {"by the learned potential": 22, "by DFT": 4}, "in_ωB97X-D3(BJ)": {"parts": [{"part": "Fe", "count": 1, "Hirshfeld_charge_e": -0.15, "Hirshfeld_spin": 0.83}, {"part": "CO", "count": 1, "distances_Å": {"Fe–C": 1.773}, "Hirshfeld_charge_e": -0.18, "Hirshfeld_spin": -0.01}, {"part": "CO", "count": 3, "distances_Å": {"Fe–C": 1.783}, "Hirshfeld_charge_e": -0.2, "Hirshfeld_spin": 0.06}, {"part": "PMe3", "count": 1, "distances_Å": {"Fe–P": 5.054}, "Hirshfeld_charge_e": -0.06, "Hirshfeld_spin": 0.0}], "angles_degrees": {"C–Fe–C": [99, 117, 118], "C–Fe–P": [67, 68, 166]}, "zero_point_energy_eV": 4.002, "atoms_Å": "Fe 0.000 0.000 0.000; C -1.237 1.252 -0.215; O -2.046 2.074 -0.353; C 1.451 0.959 -0.393; O 2.369 1.626 -0.648; C -0.576 -1.157 -1.234; O -0.990 -1.877 -2.045; C -0.304 -0.420 1.706; O -0.533 -0.654 2.822; C 0.643 4.313 1.370; P 0.651 3.891 3.160; C 1.777 2.439 3.130; C -0.968 3.026 3.276; H 0.415 3.435 0.747; H 1.629 4.707 1.080; H -0.109 5.095 1.179; H 2.803 2.776 2.913; H 1.778 1.956 4.120; H 1.472 1.703 2.371; H -1.073 2.255 2.499; H -1.060 2.548 4.264; H -1.784 3.757 3.171"}}], "notes_on_the_results": {"doubts": ["ωB97M-V lies 0.57 eV outside the other functionals' range for e⁻ + Fe(CO)4(PMe3) → Fe(CO)4⁺ + PMe3 + 2 e⁻, so the main value is unsure. In smaller compounds of transition metals where it did so, CCSD(T) usually lay towards the others.", "The double hybrid lies 2.19 eV outside the other functionals' range for the adiabatic electron affinity (and over 0.6 eV for the vertical ionisation energy, the adiabatic ionisation energy and 7 thresholds). Either side may be wrong, as where one determinant describes a species badly.", "In the reference determinant of B2GP-PLYP-D3(BJ), Fe(CO)4(PMe3)⁻ is a mixture of spins (⟨S²⟩ is 1.77, against 0.75 for a pure doublet), which makes B2GP-PLYP-D3(BJ) less sure.", "The methods disagree on the spin of Fe(CO)3(PMe3): the singlet is lower in B2GP-PLYP-D3(BJ), by up to 1.60 eV. The relaxed Fe(CO)3(PMe3) is taken as the triplet in every method.", "In the reference determinant of B2GP-PLYP-D3(BJ), Fe(CO)3(PMe3) is a mixture of spins (⟨S²⟩ is 2.62, against 2.00 for a pure triplet), which makes B2GP-PLYP-D3(BJ) less sure.", "The methods disagree on the spin of Fe(CO)4: the singlet is lower in B2GP-PLYP-D3(BJ), by up to 1.11 eV. The relaxed Fe(CO)4 is taken as the triplet in every method.", "In the reference determinant of B2GP-PLYP-D3(BJ), Fe(CO)4 is a mixture of spins (⟨S²⟩ is 2.44, against 2.00 for a pure triplet), which makes B2GP-PLYP-D3(BJ) less sure.", "The methods disagree on the spin of Fe(CO)4⁺: the quartet is lower in ωB97M-V, by up to 0.05 eV. The relaxed Fe(CO)4⁺ is taken as the doublet in every method.", "In the reference determinant of B2GP-PLYP-D3(BJ), Fe(CO)4⁻ is a mixture of spins (⟨S²⟩ is 1.73, against 0.75 for a pure doublet), which makes B2GP-PLYP-D3(BJ) less sure.", "In the reference determinant of B2GP-PLYP-D3(BJ), Fe(CO)4(PMe3) at the anion's structure is a mixture of spins (⟨S²⟩ is 2.31, against 2.00 for a pure triplet), which makes B2GP-PLYP-D3(BJ) less sure."]}, "run_times": ["ωB97X-D3(BJ) relaxations of a neutral species, with its vibrations, and its single points in four functionals and with spin–orbit coupling, and its ions at that structure, its Hartree–Fock orbitals and its dipole in small fields, in PySCF (22 atoms): 1,333 s on 16 vCPUs (AMD EPYC).", "search over the ions' shapes, conformers and spins, with the learned potential OrbMol-v2, 3 runs (9 to 22 atoms): 29 to 152 s each on 4 vCPUs (AMD EPYC).", "ωB97X-D3(BJ) relaxations of a cation, with its vibrations, and its single points in four functionals and with spin–orbit coupling, in PySCF (22 atoms): 3,449 s on 16 vCPUs (Intel Xeon).", "ωB97X-D3(BJ) relaxations of an anion, with its vibrations, and its single points in four functionals and with spin–orbit coupling, in PySCF (22 atoms): 4,422 s on 16 vCPUs (AMD EPYC).", "ωB97X-D3(BJ) relaxations of an anion, with a single point in ωB97M-V, in PySCF (22 atoms): 483 s on 8 vCPUs (AMD EPYC).", "ωB97X-D3(BJ) relaxations of a neutral species, with its vibrations, and its single points in four functionals and with spin–orbit coupling, in PySCF (20 atoms): 1,142 s on 16 vCPUs (AMD EPYC).", "ωB97X-D3(BJ) relaxations of a neutral species, with its vibrations, and its single points in four functionals and with spin–orbit coupling, and its ions at that structure, its Hartree–Fock orbitals and its dipole in small fields, in PySCF, 2 runs (2 to 13 atoms): 21 to 248 s each on 4 vCPUs (AMD EPYC).", "ωB97X-D3(BJ) relaxations of a cation, with its vibrations, and its single points in four functionals and with spin–orbit coupling, in PySCF, 2 runs (2 to 13 atoms): 26 to 298 s each on 4 vCPUs (AMD EPYC).", "ωB97X-D3(BJ) relaxations of an anion, in PySCF, 2 runs (2 to 13 atoms): 14 to 48 s each on 4 vCPUs (AMD EPYC).", "ωB97X-D3(BJ) relaxations of a neutral species, with its vibrations, and its single points in four functionals and with spin–orbit coupling, and its ions at that structure, its Hartree–Fock orbitals and its dipole in small fields, in PySCF (9 atoms): 2,067 s on 8 vCPUs (AMD EPYC).", "ωB97X-D3(BJ) relaxations of a cation, with its vibrations, and its single points in four functionals and with spin–orbit coupling, in PySCF (9 atoms): 1,771 s on 8 vCPUs (AMD EPYC).", "ωB97X-D3(BJ) relaxations of an anion, with its vibrations, and its single points in four functionals and with spin–orbit coupling, in PySCF (9 atoms): 2,452 s on 8 vCPUs (AMD EPYC)."]}